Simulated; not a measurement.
{"formula": "Ca4Sb2S", "space_group": "I-42d", "property": "band gap under pressure", "method": {"name": "r²SCAN+rVV10, from cells of slightly less and more volume with the shape and atoms relaxed, at 0 K", "program": "dft", "known_error": "In our tests of r²SCAN on nine mostly stiff crystals without moments, the gap's dE/d ln V was on average 1.0 eV from the measured one and its dE/dP 7 meV per GPa, though a soft crystal's error per GPa can be many times that."}, "notes": ["The slopes leave out spin–orbit coupling, which can change them.", "The remaining notes are on the crystal's structure and ground state.", "The gap in r²SCAN+rVV10 is typically 20 to 30% too narrow, by our tests.", "With spin–orbit coupling a gap in r²SCAN+rVV10 is usually too narrow, so it needn't be nearer the real one than the gap without."], "caution": "Some of these results are doubtful; see the notes after them.", "structure": {"cell": {"a": 9.103, "c": 9.419}, "sites": [["Ca", "16e", 0.071, 0.1903, 0.3041], ["Sb", "8d", 0.3724, 0.25, 0.125], ["S", "4a", 0, 0, 0]], "relaxed_in": "r²SCAN+rVV10", "starting_structure": "a calculated one from the Materials Project"}, "values": {"gap_slope_with_pressure_meV_per_GPa": -2.5, "gap_slope_with_log_volume_eV": 0.1, "least_direct_gap_slope_with_log_volume_eV": 0.1, "hydrostatic_bulk_modulus_GPa": 41.1}, "ground_state": {"method": "r²SCAN+rVV10", "program": "dft", "energy_above_hull_meV_per_atom": 68, "band_gap_eV": 1.47, "band_gap_with_spin_orbit_eV": 1.32, "magnetic_order": "none"}, "notes_on_the_results": {"notes": ["With 2% less and more volume (steps of 0.02 in ln V), and the shape and atoms relaxed, the pressure changes by +0.86 and −0.78 GPa, which is a bulk modulus of 41.1 GPa. Each 1% of volume changes a by 0.28% and c by 0.43%.", "The r²SCAN+rVV10 gap changes by −4 meV when squeezed and by 0 meV when stretched, so dE/d ln V is 0.10 eV and dE/dP is −2.5 meV per GPa. The two sides differ, so that slope is rough.", "The gap stays direct, so the least direct gap has nearly the same slope.", "A slope of under 1 eV in the volume is within the method's error, so even its sign is unsure."]}, "run_times": {"this_property": ["r²SCAN+rVV10 relaxation in a fixed cell, 5 runs (14 atoms, 5×5×5 k-mesh): from 7 s (2 steps) to 22 s (4 steps) on 16 vCPUs (AMD EPYC), summing to 69 s.", "r²SCAN+rVV10 single point with band energies, 3 runs (14 atoms, 3×3×3 k-mesh, bands at 32 k-points): 11 to 13 s each on 16 vCPUs (AMD EPYC), summing to 36 s.", "Together these used 28 vCPU-minutes."]}}